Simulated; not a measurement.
{"formula": "HfSnF6", "space_group": "Fm-3m", "property": "band gap under pressure", "method": {"name": "r²SCAN, from cells of slightly less and more volume with the shape and atoms relaxed, at 0 K", "program": "dft", "known_error": "In our tests of r²SCAN on nine mostly stiff crystals without moments, the gap's dE/d ln V was on average 1.0 eV from the measured one and its dE/dP 7 meV per GPa, though a soft crystal's error per GPa can be many times that."}, "notes": ["The slopes leave out spin–orbit coupling, which can change them.", "The remaining notes are on the crystal's structure and ground state.", "The gap of a halide in r²SCAN is typically 25 to 35% too narrow, by our tests.", "With spin–orbit coupling a gap in r²SCAN is usually too narrow, so it needn't be nearer the real one than the gap without."], "caution": "The crystal's structure or ground state is in some doubt; see the notes after the results.", "structure": {"cell": {"a": 8.804}, "sites": [["Hf", "4a", 0, 0, 0], ["Sn", "4b", 0.5, 0.5, 0.5], ["F", "24e", 0.2277, 0, 0]], "relaxed_in": "r²SCAN", "starting_structure": "a calculated one, made by putting other elements into a structure from the Materials Project or the Crystallography Open Database and relaxing it with the learned potential PET-OMat"}, "values": {"gap_slope_with_pressure_meV_per_GPa": -104, "gap_slope_with_log_volume_eV": 5.66, "least_direct_gap_slope_with_log_volume_eV": 5.66, "hydrostatic_bulk_modulus_GPa": 54.6}, "ground_state": {"method": "r²SCAN", "program": "dft", "energy_above_hull_meV_per_atom": 75, "band_gap_eV": 4.93, "band_gap_with_spin_orbit_eV": 4.81, "magnetic_order": "none"}, "notes_on_the_results": {"notes": ["With 2% less and more volume (steps of 0.02 in ln V), and the shape and atoms relaxed, the pressure changes by +1.15 and −1.03 GPa, which is a bulk modulus of 54.6 GPa.", "The r²SCAN gap changes by −119 meV when squeezed and by +108 meV when stretched, so dE/d ln V is 5.66 eV and dE/dP is −103.7 meV per GPa.", "The gap stays direct, so the least direct gap has nearly the same slope.", "The remaining notes are on the crystal's structure and ground state.", "The crystal lies 75 meV per atom above another structure of this formula, one built by analogy with a form of ZrSnF₆, in space group P2/c."]}, "run_times": {"this_property": ["r²SCAN relaxation in a fixed cell, 3 runs (8 atoms, 6×6×6 k-mesh): from 9 s (1 step) to 14 s (3 steps) on 4 vCPUs (AMD EPYC), summing to 34 s.", "r²SCAN single point with band energies, 3 runs (8 atoms, 4×4×4 k-mesh, bands at 22 k-points): 7 to 8 s each on 4 vCPUs (AMD EPYC), summing to 22 s.", "Together these used 3.7 vCPU-minutes."]}}